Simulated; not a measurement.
{"formula": "Ag2ZnSnS4", "space_group": "I-4", "property": "point defect", "of": {"defect": "Ag vacancy", "site": ["Ag", "2c", 0, 0.5, 0.25]}, "method": {"name": "DD-RSH-CAM supercell at one k-point, with the atoms held where r²SCAN left them after a search in PBEsol, and corrected for its size", "program": "VASP 6.6.1, with our DFT code for the band gap and the permittivities, and pydefect 0.10.1 for the correction"}, "notes": ["Charges from +1 to −1 were calculated, in a supercell of 48 atoms whose images lie 10.7 Å apart. There, at one mean-value k-point, away from Γ, VASP relaxed nine defect structures with PBEsol, and then, with r²SCAN, the best at each charge that the defect held. A relaxation stops, often at its first step in the second functional, once it is predicted to gain under 4 meV more in the first or 8 meV in the second, and that gain is counted. One that runs out of steps may have up to 50 meV left. The size correction (after Kumagai and Oba) uses a static permittivity of 9.5 to 9.9 by axis. Of two sites it is on the one that is lowest at a charge of −1, by 0.01 eV in PBEsol. Its other charges were started only there, and on another site its levels may differ.", "VASP then ran DD-RSH-CAM on three of the defect's structures and on the perfect cell, with the atoms held. Those are the states that were stable in r²SCAN or might become so, and the hybrid hasn't tested any other charge. The valence-band top is the perfect cell's highest level, moved by r²SCAN's step from its k-point to the true top, and the gap of 2.1 eV is DD-RSH-CAM's by our DFT code. These values leave out spin–orbit coupling, which hardly changes the ground state's gap. DD-RSH-CAM's share of exact exchange falls from 100% at short range to 15% at long range, which is the inverse of the crystal's electronic permittivity, and is half way between at 0.4 Å.", "Only the nearest neighbours are listed, so longer bonds may be left out.", "The remaining notes are on the crystal's structure and ground state.", "r²SCAN puts Cu's and Ag's filled d levels too high, so such a compound's gap is typically 0.6 to 1.1 eV too narrow, and can close."], "caution": "Some of these results are doubtful; see the notes after them.", "structure": {"cell": {"a": 5.818, "c": 10.861}, "sites": [["Ag", "2a", 0, 0, 0], ["Ag", "2c", 0, 0.5, 0.25], ["Zn", "2b", 0, 0, 0.5], ["Sn", "2d", 0, 0.5, 0.75], ["S", "8g", 0.2238, 0.2448, 0.6213]], "relaxed_in": "r²SCAN", "starting_structure": "a calculated one from the Alexandria database"}, "values": {"host_band_gap_eV": 2.12, "stable_charges": [1, -1], "further_charges_may_be_stable": true, "transition_levels": [{"charges": "+1/-1", "above_valence_band_eV": 0.4, "below_conduction_band_eV": 1.73}]}, "ground_state": {"method": "r²SCAN", "program": "our DFT code", "energy_above_hull_meV_per_atom": 0, "magnetic_order": "none"}, "notes_on_the_results": {"notes": ["As the Fermi level rises through the gap, the defect's charge goes from +1 to −1. (+1/−1) lies 0.40 eV above the valence-band top and 1.73 eV below the conduction-band bottom. It takes more than one electron at once (negative U), and there the charge 0 lies 0.31 eV higher by a hydrogen-like estimate.", "Counting from the valence-band top, the study from r²SCAN's energies, in HSE06's gap of 1.6 eV, has (0/−1) shallow, about 0.081 eV from the valence-band top by a hydrogen-like model.", "At a charge of −1, its 4 nearest S (at first 2.56 Å away) move about 0.15 Å inwards. At a charge of +1, one S atom nearby moves 1.3 Å, and then has 1 S at 2.08 Å, while one other S atom moves 0.8 Å.", "In DD-RSH-CAM some of the charge is in a band at a charge of 0, so that state is left out.", "A charge of 0 came out stable in r²SCAN, and here its energy is only an estimate, so the level that skips it may be false."], "on_the_method": {"known_error": "This sort of defect wasn't checked systematically, but donors' levels deeper than 0.1 eV were 0.4 eV from measured ones on average, and anion vacancies' 0.2 eV."}}, "run_times": {"this_property": ["Our DFT code, r²SCAN DFPT permittivity and Born charges with their ground state (8 atoms, 128 k-points, 432-point k-mesh for the density and further k-points of its own for the field's response): 83 s on 16 vCPUs (AMD EPYC).", "Our DFT code, RPA@r²SCAN dielectric matrix at one q-point with its ground state (8 atoms, 4 k-points, 767 empty bands, 150 eV screening cutoff): 13 s on 16 vCPUs (AMD EPYC).", "Our DFT code, DD-RSH-CAM single point (8 atoms, 75 k-points): 39 s on 16 vCPUs (AMD EPYC).", "Our DFT code, DD-RSH-CAM's screened stand-in single point with band energies (8 atoms, 75 k-points, bands at 1 k-point): 77 s on 16 vCPUs (AMD EPYC).", "Our DFT code, r²SCAN single point (8 atoms, 4×4×4 k-mesh): 9 s on 4 vCPUs (AMD EPYC).", "Our DFT code, HSE06 single point with band energies (8 atoms, 75 k-points, bands at 1 k-point): 49 s on 16 vCPUs (AMD EPYC).", "Our DFT code, r²SCAN single point with band energies (8 atoms, 5×5×5 k-mesh, bands at 4 k-points): 9 s on 4 vCPUs (AMD EPYC).", "Our DFT code, r²SCAN DFPT Γ-point phonons, permittivity and Born charges with their ground state (8 atoms, 128 k-points, 432-point k-mesh for the density and further k-points of its own for the field's response): 92 s on 16 vCPUs (AMD EPYC).", "pydefect, finite-size charge corrections, 12 runs: 2 to 3 s each on 4 vCPUs, summing to 28 s.", "Its runs, timed or not, include those on the perfect crystal, and the semilocal search for the defect's structures."]}}